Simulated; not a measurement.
{"formula": "DyPtP", "space_group": "P-6m2", "property": "optical response and colour of a metal", "method": {"name": "r²SCAN", "program": "our DFT code", "known_error": "In our tests on 21 metals, its reflectance near 633 nm missed the measured one by 4 percentage points in the median, but by 19 to 28 in copper, TiN and AuAl₂, and in an earlier test by 38 in VN."}, "notes": ["The spectrum is that of independent particles, without local fields or spin–orbit coupling. The free electrons' damping isn't calculated, but taken as 0.1 eV. The transitions between bands are smeared by 0.1 eV, and their lifetimes, which would smooth peaks and dips, are left out.", "A reflectance is a flat surface's at normal incidence, and the colour is that of its mirror reflection in daylight. They and ε are means over polarisations. The film is free-standing and has that mean ε, and the sunlight is AM1.5G. The sphere is far smaller than the wavelength, and a value for a range is a mean over photon energy.", "The 4f electrons of Dy are held in the core, so every transition from or to them is missing.", "The lowest plasmon is taken as the first energy at which ε₁ rises through zero with an ε₂ under 2, or under 5 if that zero is sharp. The strongest peak of energy loss can lie far higher. Over 8 eV ε₁ often grazes zero, so the plasmon can be many eV wide, and another zero could have counted. Its energy hasn't been tested against measurement.", "The remaining notes are on the crystal's structure and ground state.", "Dy is calculated as trivalent, with its 4f electrons held in the core, so their moment and levels are left out. Its PAW file is pslibrary's, regenerated with an added f projector that was set by agreement with VASP.", "The ground state's values with spin–orbit coupling are our DFT code's without it, plus the changes that VASP finds in r²SCAN, since our DFT code can't add it with our PAW files that hold 4f electrons in the core."], "caution": "The crystal's structure or ground state is in some doubt; see the notes after the results.", "values": {"unscreened_plasma_energy_of_free_electrons_eV": 4.26, "polarisation_of_plasmon_and_onset": "none, as they are those of the mean ε", "lowest_plasmon_eV": 16.36, "interband_onset_eV": null, "reflectance_percent": {"450 nm": 36, "550 nm": 41, "633 nm": 47, "650 nm": 47}, "permittivity_at_633_nm": {"ε1": 1.9, "ε2": 14}, "interband_ε2": {"0.5 eV": 15, "0.75 eV": 21, "1 eV": 12, "1.25 eV": 5.4, "1.5 eV": 13, "2 eV": 13, "3 eV": 8.4, "5 eV": 11}, "colour_CIELAB": {"L*": 71, "a*": 2, "b*": 7, "C*": 7}, "sunlight_absorbed_by_an_opaque_piece_percent": 54, "daylight_through_a_10_nm_film_percent": 37, "width_of_hyperbolic_range_eV": 0.0, "absorption_of_a_small_sphere_in_water_um2_per_um3": {"400 to 700 nm": 17, "700 to 1350 nm": 8.3}, "mean_interband_ε2_from_800_to_2500_nm": 13}, "structure": {"cell": {"a": 4.1, "c": 3.888}, "sites": [["Dy", "1a", 0, 0, 0], ["Pt", "1d", "1/3", "2/3", 0.5], ["P", "1f", "2/3", "1/3", 0.5]], "relaxed_in": "r²SCAN", "starting_structure": "a calculated one from the Materials Project"}, "ground_state": {"method": "r²SCAN", "program": "our DFT code", "energy_above_hull_meV_per_atom": 0, "magnetic_order_without_4f_moments": "none"}, "notes_on_the_results": {"notes": ["The mean ε₁ first rises through zero at 1.19 eV, but with an ε₂ of 6.2 that is too damped to count as a plasmon. The lowest zero that is sharp, or has little loss, is the plasmon at 16.36 eV. By axis, the lowest plasmons are: none under 8 eV (a zero at 1.20 eV is too damped) across c and 1.12 eV along c.", "Up to 8 eV, the mean ε₂ of the transitions between bands has local peaks of 21 at 0.8 eV, 17 at 1.7 eV and 11 at 5.0 eV. It is already over 1 at 0.3 eV, the lowest energy that is looked at, so no onset is given. A clear window, in which it stays under 1 just above the plasmon, is looked for only where the plasmon lies under 5 eV.", "At 633 nm, by axis, ε is −1.3 + 16i across c and 8.2 + 9.9i along c. Depending on the polarisation, it reflects 52% across c and 36% along c, a contrast of 16 points.", "Between 0.5 and 5 eV, a small sphere of it in water absorbs with its most prominent peak at 1.02 eV, where its cross-section for each volume is 20 μm² per μm³ and ε is −3.4 + 2.1i for the polarisation that absorbs most. By 5 eV that cross-section has risen further, to 37. The sphere's plasmon needs ε₁ near −3.5 and a small ε₂.", "From 5.30 eV to 6.15 eV, ε₁ is negative for one polarisation and positive for another, and that is the widest of several such stretches. But to count as hyperbolic it has to be larger in size than ε₂ in both, and no such range is 0.05 eV wide. Within that stretch it comes nearest at 5.40 eV, where ε is −0.67 + 10i across c and 1.7 + 5.6i along c.", "The remaining notes are on the crystal's structure and ground state.", "Only estimates put some other structures of this formula higher, so one may still be lower. They rest on stored DFT results in VASP's r²SCAN, shifted by a fit to the scale of our DFT code's r²SCAN. Only the shift depends on structures that a learned potential relaxed."]}, "run_times": {"this_property": ["Our DFT code, r²SCAN single point with independent-particle optics (3 atoms, 11×11×11 k-mesh, 28 empty bands): 10 min on 4 vCPUs (AMD EPYC)."]}}